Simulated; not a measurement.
{"formula": "Sc4Pd2CuGa", "space_group": "R-3m", "property": "surface energy and work function", "of": {"face": "(1 0 -1 1)", "termination": "half a plane of Cu, with Sc at 0.48 Å beneath it as cut"}, "method": {"name": "r²SCAN on a slab", "program": "dft", "known_error": "In our r²SCAN tests, work functions were 0.2 eV too low on average and up to 0.7 (37 faces of 16 crystals), and five elements' mean surface energies within 21% of measurement; compounds' are untested."}, "notes": ["The surface stress is rough: in our test on one face of a metal, it went from 0.8 to 1.9 N/m with the mesh and the thickness.", "The cut leaves half of one plane on each side, and a face that ends in a whole plane can have very different values.", "The cut breaks 16.6 Sc–Pd (2.81 to 2.89 Å), 13.9 Sc–Sc (3.24 to 3.38 Å), 11.1 Sc–Cu (2.79 to 2.84 Å), 8.3 Pd–Cu (3.33 Å), 5.5 Pd–Ga (3.26 Å) and 5.5 Sc–Ga (2.88 Å) bonds per nm², for the two new faces together.", "The slab is bare and stoichiometric. A learned potential (PET-OMat) chose its cut and starting positions, from which r²SCAN relaxed it. A reconstruction may have been missed, and no other thickness was tried."], "values": {"surface_energy_J_per_m2": 1.59, "work_function_eV": 3.29, "tensile_surface_stress_averaged_over_directions_N_per_m": 1.0, "outer_atoms_move_out_from_slab_middle_A": {"Cu": -0.31}}, "structure": {"cell": {"a": 4.659, "c": 22.881}, "sites": [["Sc", "6c", 0, 0, 0.122], ["Sc", "6c", 0, 0, 0.3726], ["Pd", "6c", 0, 0, 0.2473], ["Cu", "3a", 0, 0, 0], ["Ga", "3b", 0, 0, 0.5]], "relaxed_in": "r²SCAN", "starting_structure": "a calculated one from the Alexandria database", "slab": {"atoms": 48, "thickness_A": 11.9, "surface_cell": {"a": 8.09, "b": 9.32, "gamma": 73.3}}}, "ground_state": {"method": "r²SCAN", "program": "dft", "energy_above_hull_meV_per_atom": 15, "magnetic_order": "none"}, "notes_on_the_results": {"notes": ["Another cut of this face gives 1.6 J/m², as the mean of its two sides."]}, "run_times": {"this_property": ["The learned potential PET-OMat, first guess at the structure, which DFT may not use (8 atoms): 12 s on 4 vCPUs (Intel Xeon).", "The learned potential PET-OMat, screening and relaxations of candidate slabs, 3 runs (at most 112 atoms): from 31 s (1 face) to 3.3 min (15 faces) on 16 vCPUs (AMD EPYC), summing to 4.5 min.", "r²SCAN relaxation in a fixed cell, 5 runs (cell with vacuum): from 45 s (16 atoms, 64 k-points, 5 steps) to 2.7 min (48 atoms, 20 k-points, 5 steps) on 16 vCPUs (Intel Xeon), summing to 8.2 min.", "r²SCAN single point, 8 runs: from 19 s (16 atoms, 144 k-points, cell with vacuum) to 2.5 min (24 atoms, 84 k-points, cell with vacuum) on 16 vCPUs (Intel Xeon), summing to 11 min.", "r²SCAN single point, 2 runs (8 atoms): 82 s (1,296 k-points) and 84 s (1,372 k-points) on 4 vCPUs (Intel Xeon).", "Together these used 6.5 vCPU-hours.", "These runs were for 5 cuts of its faces together."]}}